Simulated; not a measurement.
{"property": "formation energy and charge levels of a defect in a 2D semiconductor or insulator", "host": "monolayer MoS₂ (2H)", "formula": "MoS2", "defect": "an adatom of Au", "symbol": "Au_ad", "series": ["Adatoms on monolayer MoS₂, with what is put in changing", "Monolayers with Au as an adatom, with the host changing", "Au_ad in monolayer MoS₂, with the biaxial strain changing"], "method": "Plane-wave PAW DFT in our DFT code, on a free-standing monolayer that repeats only in its plane, with no symmetry and no vibrations. r²SCAN+rVV10 made 77 rough relaxations in a cell of 48 sites at one k-point, from different sites, remade bonds, random moves and net spins, and from the lowest neutral shapes among 120 relaxations in the learned potential PET-MAD and in another. r²SCAN+rVV10 relaxed the lowest few at each charge in the main cell of 108 sites at Γ, and HSE06, which has no dispersion here, relaxed the lowest few of those, and each charge's shape at the next. r²SCAN+rVV10 also tried HSE06's lowest. rev-vdW-DF2 relaxed only r²SCAN+rVV10's lowest, or failing that HSE06's. Each of these three functionals has its own lattice, which is held. Forces were brought under 0.025 eV/Å. The charges from −2 to +2 were tried. The screened hybrid is a single point on HSE06's structure. It is r²SCAN with a share of exact exchange that follows the sheet's calculated screening, from 6% at short range to 100% at long range. Spin–orbit coupling is only in the values that name it, which are single points with any moment along the normal. Each listed charge's lowest state in the main cell was tested by our DFT code's search for lower electronic states. A charged cell is corrected to a lone defect by our own form of the dielectric-slab correction (after Komsa and others, Phys. Rev. X 4, 031044), with r²SCAN+rVV10's static polarisabilities and the far atoms' potentials. The large cell has 243 sites.", "lab_check_and_known_error": "This kind missed its lab check for levels, sites and ionisation energies, and passed it for the type of doping. The levels were measured by tunnelling in Mo and W dichalcogenides on substrates, while these sheets are free, and are themselves uncertain by 0.1 to 0.35 eV. With spin–orbit shifts added, HSE06's one-electron levels missed 21 measured depths by 0.30 eV on average (14% of the gap, against a mark of 10%), mostly by being shallower, and ordered 87% of clearly different pairs rightly. Its charge transition levels missed 12 by 0.29 eV (15%), the screened hybrid's by 0.27 (14%), and both ordered only 55% rightly. HSE06 had the measured type of doping in 24 of 26 cases, and the site, shape or spin in 10 of 14, some of them measured on thicker crystals, and two hosts' ionisation energies missed by 3% on average. Before doubtful measurements were set aside those were 25 of 29, 10 of 15 and, for three hosts, 6%. No formation energy was checked against a measurement. In r²SCAN+rVV10, and mostly in Mo and W dichalcogenides, a cell about twice as large moved formation energies and levels by 0.02 eV on average (under 1% of the mean energy or gap), though a shallow carrier's can move by 0.2. In that functional VASP repeated 49 formation energies to 0.02 eV on average (0.7% of their mean size), and 99 levels to under 0.01 eV (0.3% of the gap). In 59 cases from across this kind, a search with three times the starts found an HSE06 state that was over 0.1 eV lower (4% of a typical gap) at 10 of 195 charges, by up to 0.85 eV, though at none in a Mo or W dichalcogenide.", "definitions": "A defect counts as named while its guests stay near their sites and no other atom leaves its own by most of a bond. Other defects of the same atoms, such as swaps, weren't searched in full. Charge transition levels are thermodynamic, between the lowest shapes and spins found at each charge, and include the weakly screened energy of charging a sheet in vacuum. Of the band gaps, only the screened hybrid's and G₀W₀'s have that energy too, so a level just beyond another method's edge (a negative depth) can be inside a free sheet's gap. The screened hybrid's depths can be a few tenths of an eV too large, as its gap is mostly wider than G₀W₀'s and lacks spin–orbit coupling. A substrate or a dielectric would narrow the gap, and make donors and acceptors shallower. A carrier spreads over the cell if its mean weight on the outer half of the atoms is over 60% of that on all. A charge that is only such a carrier isn't counted, and a method that doesn't hold a charge has no value for its levels. A defect that is positive at mid-gap acts as a donor, and one that is negative as an acceptor, while a neutral one may still be a deep trap. There two charges are given where a level lies within 0.1 eV, and a neutral defect's spread carrier counts as given up. The screening length is 2π times the in-plane polarisability. One-electron levels are Kohn–Sham eigenvalues above that method's valence band, aligned by the far atoms with no charge correction. They're among the ten bands on either side of the last filled one, less those that spread over the cell. Without spin or spin–orbit coupling each holds two electrons. HSE06's solid reservoirs have r²SCAN+rVV10's cells, which are scaled to its own minimum unless they hold layers, chains or molecules. In a limit that is rich in one of the host's elements, the monolayer sets the other's, and no further compound is considered. A method in which the monolayer is unstable against its elements has no such limits. Heights count from the bent sheet, and nearest atoms are in Å from the defect's middle, with z along the normal. Moments are Hirshfeld's. A small v is a vacancy.", "notes": ["At the charge +2, r²SCAN+rVV10 didn't hold a further hole at the defect.", "At the charge -2, r²SCAN+rVV10 didn't hold a further electron at the defect."], "host_values": {"lattice_constants_Å": {"HSE06": [3.15], "r²SCAN+rVV10": [3.172], "rev-vdW-DF2": [3.17]}, "bonds_in_HSE06_Å": {"Mo–S": [2.39]}, "band_gap_eV": {"HSE06": 2.22, "screened hybrid": 2.75, "r²SCAN+rVV10": 1.77, "rev-vdW-DF2": 1.73, "r²SCAN+rVV10 with spin–orbit coupling": 1.73, "G₀W₀ from r²SCAN, on HSE06's structure": 2.49}, "valence_band_from_the_vacuum_eV": {"HSE06": -6.38, "screened hybrid": -6.66, "r²SCAN+rVV10": -6.16, "rev-vdW-DF2": -6.16, "r²SCAN+rVV10 with spin–orbit coupling": -6.12}, "static_screening_length_in_r²SCAN+rVV10_Å": 42.2, "formation_energy_eV_per_formula_unit": {"HSE06": -2.92, "r²SCAN+rVV10": -2.78, "rev-vdW-DF2": -2.68}}, "formation_energy_when_neutral_eV": {"from fcc Au": {"HSE06": 2.47, "r²SCAN+rVV10": 2.78, "rev-vdW-DF2": 2.46, "r²SCAN+rVV10 in the large cell": 2.78}}, "energy_released_as_the_free_neutral_atom_joins_the_sheet_eV": {"HSE06": 0.44, "r²SCAN+rVV10": 1.04, "rev-vdW-DF2": 0.91, "r²SCAN+rVV10 in the large cell": 1.04}, "charge_with_the_Fermi_level_at_mid_gap": {"HSE06": "0", "screened hybrid": "0", "r²SCAN+rVV10": "0", "rev-vdW-DF2": "0"}, "charges_stable_within_the_gap": {"HSE06": [1, 0], "screened hybrid": [1, 0, -1]}, "charge_transition_levels": [{"transition": "(+1/0)", "from_the_vacuum_eV": {"HSE06": -5.63, "screened hybrid": -5.73, "r²SCAN+rVV10": -5.73, "rev-vdW-DF2": -5.81, "r²SCAN+rVV10 with spin–orbit coupling": -5.75, "r²SCAN+rVV10 in the large cell": -5.71}, "above_the_valence_band_eV": {"HSE06": 0.74, "screened hybrid": 0.93, "r²SCAN+rVV10": 0.43, "rev-vdW-DF2": 0.35, "r²SCAN+rVV10 with spin–orbit coupling": 0.37, "r²SCAN+rVV10 in the large cell": 0.45}, "below_the_conduction_band_eV": {"HSE06": 1.48, "screened hybrid": 1.83, "r²SCAN+rVV10": 1.34, "rev-vdW-DF2": 1.38, "r²SCAN+rVV10 with spin–orbit coupling": 1.35, "r²SCAN+rVV10 in the large cell": 1.32}}, {"transition": "(0/-1)", "from_the_vacuum_eV": {"HSE06": -4.1, "screened hybrid": -4.19, "r²SCAN+rVV10": -4.31, "rev-vdW-DF2": -4.55, "r²SCAN+rVV10 with spin–orbit coupling": -4.29, "r²SCAN+rVV10 in the large cell": -4.32}, "above_the_valence_band_eV": {"HSE06": 2.28, "screened hybrid": 2.47, "r²SCAN+rVV10": 1.85, "rev-vdW-DF2": 1.61, "r²SCAN+rVV10 with spin–orbit coupling": 1.83, "r²SCAN+rVV10 in the large cell": 1.84}, "below_the_conduction_band_eV": {"HSE06": -0.06, "screened hybrid": 0.28, "r²SCAN+rVV10": -0.08, "rev-vdW-DF2": 0.12, "r²SCAN+rVV10 with spin–orbit coupling": -0.1, "r²SCAN+rVV10 in the large cell": -0.07}}], "agreement_of_the_methods": "HSE06, r²SCAN+rVV10 and rev-vdW-DF2 agree on the sign of the formation energy from the elements, and span 0.32 eV, or 12% of the largest. HSE06, screened hybrid, r²SCAN+rVV10 and rev-vdW-DF2 agree on its charge at mid-gap. From the vacuum, the 4 functionals' (+1/0) levels span 0.18 eV, or 8% of HSE06's gap. From the vacuum, the 4 functionals' (0/-1) levels span 0.45 eV, or 20% of HSE06's gap.", "states": [{"charge": 1, "method": "HSE06", "net_spin_μB": 0, "structure": "One Au lies 2.19 Å beyond the sheet's outer plane of atoms, in line with a site of S along the normal, with 1 S at 2.25 Å.", "Bader_charges_e": ["Au +0.36"], "one_electron_levels_in_the_gap_eV": {"HSE06": ["1.21: empty, 60% on Au, 24% on S, 16% on Mo"], "r²SCAN+rVV10 with spin–orbit coupling": ["0.74 (×2): empty"]}, "charge_correction_eV": 0.95, "nearest_atoms": ["Au 0.00 0.00 3.75", "S 0.00 0.00 1.50", "S 1.58 2.74 1.56", "S 3.17 0.00 1.56", "S 1.58 -2.75 1.56", "S -1.59 2.74 1.56", "S -1.59 -2.75 1.56", "S -3.17 0.00 1.56"], "next_states_found": [{"higher_by_eV": {"HSE06": 0.08}, "net_spin_μB": 0, "structure": "One Au lies 1.93 Å beyond the sheet's outer plane of atoms, bridging two atoms, with 2 S at 2.49 and 2.52 Å."}]}, {"charge": 0, "method": "HSE06", "net_spin_μB": 1, "structure": "One Au lies 2.37 Å beyond the sheet's outer plane of atoms, in line with a site of S along the normal, with 1 S at 2.38 Å.", "largest_moments_μB": ["Au 0.67", "S 0.08"], "Bader_charges_e": ["Au -0.05"], "one_electron_levels_in_the_gap_eV": {"HSE06": ["1.22: up, filled, 62% on Au, 23% on S, 16% on Mo"], "r²SCAN+rVV10 with spin–orbit coupling": ["0.92: filled", "1.70: empty"]}, "nearest_atoms": ["Au 0.00 0.00 3.92", "S -0.05 0.00 1.54", "S 3.11 0.00 1.55", "S 1.53 -2.73 1.55", "S 1.53 2.73 1.55", "S -1.63 2.73 1.55", "S -1.62 -2.73 1.55", "S -3.20 0.00 1.55"]}, {"charge": -1, "method": "HSE06", "net_spin_μB": 0, "structure": "One Au lies 2.17 Å beyond the sheet's outer plane of atoms, in a hollow, with 3 S at 2.80 Å.", "Bader_charges_e": ["Au -0.26"], "one_electron_levels_in_the_gap_eV": {"HSE06": ["1.67: filled, 45% on Au, 28% on S, 27% on Mo"], "r²SCAN+rVV10 with spin–orbit coupling": ["0.16 (×4): filled", "1.31 (×2): filled"]}, "charge_correction_eV": 0.87, "nearest_atoms": ["Au 0.00 0.00 3.75", "S 0.00 -1.80 1.61", "S -1.56 0.91 1.61", "S 1.56 0.91 1.61", "Mo -1.56 -0.90 0.04", "Mo 1.56 -0.90 0.04", "Mo 0.00 1.81 0.04"]}], "lowest_neutral_shapes_of_the_search": [{"method": "r²SCAN+rVV10, roughly, in the small cell", "above_the_lowest_eV": 0.0, "net_spin_μB": 1, "structure": "One Au lies 2.28 Å beyond the sheet's outer plane of atoms, in line with a site of S along the normal, with 1 S at 2.30 Å."}, {"method": "r²SCAN+rVV10, roughly, in the small cell", "above_the_lowest_eV": 0.08, "net_spin_μB": 1, "structure": "One Au lies 2.01 Å beyond the sheet's outer plane of atoms, in a hollow, with 3 S at 2.67, 2.69 and 2.77 Å."}], "run_times": ["r²SCAN+rVV10 single point in our DFT code (48 atoms): 16 s on 4 vCPUs (AMD EPYC).", "r²SCAN+rVV10 rough relaxations of the search, up to eight in turn, in our DFT code, 17 runs (49 atoms): 31 to 4,955 s each on 4 vCPUs (AMD EPYC, Intel Xeon).", "relaxations with a learned potential, and not DFT (49 atoms): 8 s on one shared H100.", "relaxations with the learned potential PET-MAD, and not DFT (49 atoms): 66 s on 16 vCPUs (Intel Xeon).", "r²SCAN+rVV10 single point in our DFT code, 5 runs (108 to 109 atoms): 22 to 70 s each on 16 vCPUs (AMD EPYC).", "r²SCAN+rVV10 relaxation in our DFT code, 9 runs (109 atoms): 32 to 917 s each on 16 vCPUs (AMD EPYC, Intel Xeon).", "HSE06 single point in our DFT code (108 atoms): 13 s on one H200.", "HSE06 relaxation in our DFT code, 8 runs (109 atoms): 75 to 634 s each on 16 vCPUs (AMD EPYC).", "HSE06 search for a lower electronic state in our DFT code, 3 runs (109 atoms): 653 to 1,099 s each on 16 vCPUs (AMD EPYC).", "HSE06 search for a lower electronic state in our DFT code (109 atoms): 38 s on one H100.", "r²SCAN+rVV10 search for a lower electronic state in our DFT code, 4 runs (109 atoms): 93 to 582 s each on 16 vCPUs (AMD EPYC, Intel Xeon).", "screened hybrid single point in our DFT code (108 atoms): 22 s on one H200.", "screened hybrid single point with a search for a lower electronic state in our DFT code, 3 runs (109 atoms): 716 to 1,650 s each on 16 vCPUs (AMD EPYC).", "rev-vdW-DF2 single point in our DFT code (108 atoms): 21 s on 16 vCPUs (AMD EPYC).", "rev-vdW-DF2 relaxation with a search for a lower electronic state in our DFT code, 3 runs (109 atoms): 41 to 86 s each on 16 vCPUs (AMD EPYC).", "r²SCAN+rVV10 spin–orbit single point in our DFT code (108 atoms): 10 s on one H200.", "r²SCAN+rVV10 spin–orbit single point with a search for a lower electronic state in our DFT code, 3 runs (109 atoms): 108 to 352 s each on 32 vCPUs (AMD EPYC).", "r²SCAN+rVV10 single point in our DFT code (243 atoms): 14 s on one H200.", "r²SCAN+rVV10 relaxation in our DFT code, 3 runs (244 atoms): 71 to 110 s each on 32 vCPUs (AMD EPYC)."]}